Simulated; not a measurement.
{"subject": "Segregation of Ag to the coincidence interface of Mo(110) with Al-terminated α-Al2O3(0001)", "series": ["Guests at the coincidence interface of Mo(110) with Al-terminated α-Al2O3(0001), in which the guest changes", "Ag at the interfaces of Mo (bcc), in which the other material or the faces that meet changes"], "method": "Plane-wave PAW r²SCAN, at a cutoff of 540 eV, with no spin–orbit coupling, zero-point energy or entropy. The periodic cell has 150 sites and one guest for every 0.77 nm² of the interface, 8.2 Å from its images. Its size is fixed, and its second interface, whose atoms are held, is 13.8 Å away across the Mo. The learned potential PET-MAD proposed forms at the interface from 34 starts. r²SCAN relaxed 8 of those forms, mostly the likeliest to be lowest. The perfect crystal, in a cell of 128 sites, was searched likewise. The starts had the guest both on sites and in holes, and an atom that it replaces goes to the perfect crystal. A guest beside a vacancy wasn't tried, and a large one may lie lower there. Nor was it tried on the sites of the Al2O3 or inside that, where it may lie lower. Relaxations ran to 0.015 eV/Å, looser than the program's default, on 5 k-points with a Gaussian smearing of 0.25 eV. Each energy is a single point on 31 k-points, at a smearing of 0.15 eV, with a search for lower electronic states, extrapolated to no smearing. In those the program solves a few k-points and interpolates to the rest, which isn't its default, and the search's trials take a coarser mesh. The other cells' meshes are about as dense. The other methods are such single points on r²SCAN's lowest structures, scaled to their own volume of Mo: PBEsol (510 eV, lengths × 0.9932) and RPBE (510 eV, lengths × 1.008). Neighbours are an element's atoms up to 1.25 times as far as its nearest. A segregation energy is a form's energy less that of the guest's lowest form in the perfect crystal, so a negative one means that the interface binds it. Whether the guest would dissolve or precipitate isn't tested.", "known_errors": "In our tests on 6 cases at interfaces, twice the area moved the lowest segregation energy by 0.04 eV on average (8% of the mean size, and at most 0.11 eV), and the change in the work of separation by 0.07 eV on average (8% of the mean size, and at most 0.18 eV). Harder searches on other potentials found a form over 0.05 eV lower, in the bulk or at the interface, in none of 20 random cases, and on the faces in 4 of 20. None of those tests had a compound wire or SiO2. ", "lab_check": "Too few measurements could be compared to pass or fail our segregation energies at interfaces. Against the only one, a loosely measured enthalpy at Al's interface with Al₂O₃, r²SCAN bound the guest too weakly, by 57% of the measured size.", "clean_interface": {"method": "r²SCAN", "surface_cells_of_wire_and_partner": [11, 4], "angle_between_their_shortest_lattice_vectors_deg": 7.1, "wire_strain_percent": 0, "partner_principal_strains_percent": [2.4, -3.9], "wire_thickness_A": 13.8, "partner_thickness_A": 10.2, "wire_atoms_in_a_full_layer": 11, "wire_atoms_added_at_the_interface": 4, "wires_outer_layers": [{"atoms": 4, "spacing_from_the_partners_first_layer_A": 0.72}, {"atoms": 11, "spacing_from_the_partners_first_layer_A": 2.68}], "pairs_across_the_interface": {"Mo-Al": {"shortest_A": 2.71, "within_3.3_A": {"pairs_per_nm2": 31.1, "mean_A": 3.03}}, "Mo-O": {"shortest_A": 1.98, "within_2.64_A": {"pairs_per_nm2": 14.2, "mean_A": 2.2}}}, "work_of_separation_J_m2": 2.13, "parted_face": "The faces keep the interface's own arrangement or number of atoms, so they aren't both perfect.", "work_of_adhesion_against_a_perfect_face_J_m2": 1.45, "work_of_parting_one_layer_within_the_wire_J_m2": 5.92, "found_by": "learned potentials' searches over translations and the number of the wire's atoms, with the lowest forms relaxed in r²SCAN. The orientation and termination were chosen, and the interface was kept sharp.", "works_between_the_materials": "They're of this form in a slab with the oxide's far face bare, since a second interface raises them."}, "in_the_perfect_crystal": [{"form": "in place of Mo", "r²SCAN": {"site_without_the_guest": {"neighbours": "14 Mo at a mean 2.91 Å", "Voronoi_volume_A3": 15.6}, "guest_to_neighbours_A": {"Mo": [2.79, 2.79, 2.79, 2.79, 2.79, 2.79, 2.79, 2.79, 3.11, 3.11, 3.12, 3.12, 3.12, 3.12]}, "guest_Voronoi_volume_A3": 16.3, "largest_move_of_the_host_A": 0.06, "guest_Bader_charge_e": -0.61}}], "at_the_interface": [{"form": "in place of Mo, 1.6 Å from the plane", "such_places_per_nm2": 1.3, "r²SCAN": {"site_without_the_guest": {"neighbours": "10 Mo at a mean 2.88 Å, 2 Al at a mean 3.09 Å and 1 O at a mean 3.49 Å", "Voronoi_volume_A3": 17.3}, "guest_to_neighbours_A": {"Al": [2.77, 3.04], "Mo": [2.8, 2.81, 2.85, 2.85, 2.92, 2.94, 3.01, 3.11, 3.26, 3.31], "O": [3.22]}, "guest_Voronoi_volume_A3": 18.5, "largest_move_of_the_host_A": 0.1, "guest_Bader_charge_e": -0.78, "segregation_energy_eV": -1.37}}, {"form": "in place of Mo, 1.6 Å from the plane", "such_places_per_nm2": 1.3, "r²SCAN": {"site_without_the_guest": {"neighbours": "11 Mo at a mean 2.89 Å and 1 Al at a mean 3.07 Å", "Voronoi_volume_A3": 17.7}, "guest_to_neighbours_A": {"Mo": [2.81, 2.82, 2.84, 2.84, 2.93, 2.95, 2.98, 2.99, 3.14, 3.32, 3.33], "Al": [2.82], "O": [3.46, 3.77, 3.79]}, "guest_Voronoi_volume_A3": 19.0, "largest_move_of_the_host_A": 0.13, "guest_Bader_charge_e": -0.68, "segregation_energy_eV": -1.2}}, {"form": "interstitial, 0.2 Å from the plane, towards the Al2O3", "such_places_per_nm2": 1.3, "r²SCAN": {"nearest_site_of_the_clean_cell_A": 1.96, "guest_to_neighbours_A": {"O": [2.15], "Mo": [2.53, 2.7, 2.74, 2.91, 3.01, 3.08], "Al": [2.56, 2.73, 2.97]}, "guest_Voronoi_volume_A3": 15.1, "largest_move_of_the_host_A": 0.32, "guest_Bader_charge_e": -0.55, "segregation_energy_eV": -1.17}}, {"form": "in place of Mo, 1.6 Å from the plane", "such_places_per_nm2": 1.3, "r²SCAN": {"site_without_the_guest": {"neighbours": "11 Mo at a mean 2.89 Å and 1 Al at a mean 2.91 Å", "Voronoi_volume_A3": 17.1}, "guest_off_that_site_A": 0.31, "guest_to_neighbours_A": {"Al": [2.67], "Mo": [2.76, 2.79, 2.82, 2.83, 2.95, 2.97, 3.0, 3.07, 3.12, 3.32, 3.39], "O": [3.51, 3.66, 3.9, 4.28]}, "guest_Voronoi_volume_A3": 18.5, "largest_move_of_the_host_A": 0.14, "guest_Bader_charge_e": -0.95, "segregation_energy_eV": -1.1}}, {"form": "in place of Mo, 0.4 Å from the plane, towards the Al2O3", "such_places_per_nm2": 1.3, "r²SCAN": {"site_without_the_guest": {"neighbours": "3 O at a mean 2.23 Å, 5 Mo at a mean 2.74 Å and 4 Al at a mean 3.03 Å", "Voronoi_volume_A3": 13.7}, "guest_off_that_site_A": 0.35, "guest_to_neighbours_A": {"O": [2.18, 2.26], "Mo": [2.64, 2.64, 2.87, 3.02, 3.03], "Al": [2.78, 3.03, 3.05, 3.28]}, "guest_Voronoi_volume_A3": 15.4, "largest_move_of_the_host_A": 0.25, "guest_Bader_charge_e": -0.04, "segregation_energy_eV": -0.76}}, {"form": "in place of Mo, 1.6 Å from the plane (the roomiest site)", "such_places_per_nm2": 1.3, "r²SCAN": {"site_without_the_guest": {"neighbours": "11 Mo at a mean 2.89 Å, 1 Al at a mean 3.18 Å and 4 O at a mean 4.09 Å", "Voronoi_volume_A3": 17.9}, "guest_off_that_site_A": 0.46, "guest_to_neighbours_A": {"Mo": [2.76, 2.78, 2.79, 2.83, 2.86, 2.96, 3.01, 3.23, 3.4, 3.43], "Al": [2.86], "O": [3.32, 3.61, 3.87, 4.05]}, "guest_Voronoi_volume_A3": 19.4, "largest_move_of_the_host_A": 0.14, "guest_Bader_charge_e": -0.64, "segregation_energy_eV": -0.71}}, {"form": "in place of Mo, 0.3 Å from the plane, towards the Al2O3 (the tightest site)", "such_places_per_nm2": 1.3, "r²SCAN": {"site_without_the_guest": {"neighbours": "3 O at a mean 2.22 Å, 6 Mo at a mean 2.71 Å and 4 Al at a mean 2.88 Å", "Voronoi_volume_A3": 12.4}, "guest_to_neighbours_A": {"O": [2.32, 2.35, 2.76], "Mo": [2.58, 2.6, 2.77, 2.77, 2.89, 2.93], "Al": [2.62, 2.84, 2.84]}, "guest_Voronoi_volume_A3": 14.1, "largest_move_of_the_host_A": 0.29, "guest_Bader_charge_e": -0.42, "segregation_energy_eV": -0.44}}], "lowest_form": {"segregation_energy_eV": {"r²SCAN": -1.37, "PBEsol": -1.24, "RPBE": -1.3}, "agreement": "The methods agree on the sign. In r²SCAN, PBEsol and RPBE the interface binds the guest. They span 0.13 eV, or 9% of the largest."}, "cohesion": {"method": "The cell is parted between its two materials by 13 Å of vacuum, with a dipole correction, and relaxed. The change in the work of separation is the guest's energy on the faces less that in its lowest form at the interface (Rice and Wang's measure), so a positive one strengthens it and a negative one embrittles it. This is ideal brittle parting, with no plasticity, and it matters only as far as the guest gathers there. r²SCAN relaxed 4 of the potential's forms on the faces. The two materials stay joined at the cell's second interface.", "lab_check": "This sort missed its lab check, of the sign of a guest's effect on adhesion. With the guest in the lowest form that counted on either face, r²SCAN (in some cases r²SCAN+rVV10) had the right sign in 12 of 13 cases where it lowers a measured adhesion, and in 6 of 11 where it raises one (3 of 11 before we found values on oxides' faces unsound, and stopped counting them). With the guest kept on the wire's face those were 9 of 13 and 9 of 11. Most of the measurements are loose, and a bare face can be far more reactive than a real one.", "with_the_guest_on_the_face_of_the_wire": {"form": "in place of Mo, 0.2 Å beyond the outermost plane of the face of Mo, which is only of adatoms", "r²SCAN": {"site_without_the_guest": {"neighbours": "4 Mo at a mean 2.57 Å"}, "guest_off_that_site_A": 0.32, "guest_to_neighbours_A": {"Mo": [2.75, 2.77, 2.92, 3.01, 3.17]}, "largest_move_of_the_host_A": 0.24, "guest_Bader_charge_e": -0.34, "change_in_work_function_eV": 0.11, "segregation_energy_eV": -2.75}, "change_in_work_of_separation_eV_per_guest": {"r²SCAN": -1.38, "PBEsol": -1.41, "RPBE": -1.48}, "at_this_coverage": {"r²SCAN": {"J_m2": -0.29, "percent_of_the_clean_work": -13.4}}, "agreement": "The methods agree on the sign. In r²SCAN, PBEsol and RPBE it lowers the work of this parting, which may not be the easiest. They span 0.10 eV, or 7% of the largest."}, "with_the_guest_on_the_face_of_the_other_material": "No value is given. In this cell a guest there can trade electrons with the wire, through the second interface, which it couldn't once they were parted. "}, "structure": {"about": "The lowest form at the interface, relaxed in r²SCAN, in Å, from the guest outwards. The interface is normal to z.", "cell": [[6.367, 5.145, 0.0], [-5.457, 7.718, 0.0], [0.177, 0.092, 24.071]], "atoms": "Ag 0.00 0.00 0.00; Al 0.79 1.42 2.24; Mo 2.79 0.01 -0.18; Mo -2.80 0.05 -0.23; Mo 0.95 -2.68 -0.19; Mo -0.95 2.68 -0.17; Mo -0.92 -1.24 -2.48; Mo 0.91 1.30 -2.47; Mo -1.71 -2.46 -0.25; Al -0.52 -1.61 2.53; Mo 1.78 2.54 -0.23; O 0.12 -0.05 3.22; Mo 1.78 -1.25 -2.43; Mo -1.79 1.31 -2.46; O -0.26 2.52 3.31; Mo -3.63 -1.26 1.72; O -2.40 0.76 3.37; O 2.24 1.35 3.30; Mo 3.70 1.44 1.69; O 2.40 -1.28 3.42; O -2.19 -1.91 3.27; Mo 0.05 4.01 1.76; Mo 3.65 -2.54 -0.22; Mo -3.65 2.59 -0.20; Mo 0.01 -3.82 -2.45; O 0.27 -3.00 3.41; Al -0.91 1.08 4.33; Mo -3.64 -1.25 -2.44; Mo 3.63 1.31 -2.45; Mo -0.01 3.88 -2.44; Mo -0.05 -4.28 1.74; Al -3.12 2.19 2.64; Mo 0.00 0.03 -4.68; Al 3.87 -1.18 2.50; Al 1.61 -0.08 4.61; Mo -0.96 -5.16 -0.31; Mo 0.90 5.19 -0.26; Mo 4.52 -1.27 -2.46; Mo 2.73 -3.84 -2.44; Mo -4.56 1.31 -2.46; Mo 0.92 -2.53 -4.67; Mo 2.73 0.03 -4.67; Mo -2.73 0.03 -4.67; Mo -0.93 2.60 -4.66; Al 1.89 -2.78 4.28; Al -3.03 -0.59 4.63; Mo -1.82 -2.54 -4.67; Mo 1.81 2.60 -4.67; O -2.57 3.68 3.43; O -4.48 -0.69 3.40; O 0.57 1.24 5.51; O -1.43 -0.33 5.49; O 4.64 0.44 3.28; O 1.00 -1.59 5.50; Al 3.63 1.76 4.41; Al -1.17 3.83 4.64; O -1.69 2.26 5.55; O -4.82 2.11 3.33; O -0.57 5.30 3.31; O 3.12 0.36 5.54; Mo 3.63 -2.55 -4.66; Mo -3.65 2.60 -4.67; Al -0.24 -4.48 4.69; O -1.29 -3.22 5.54; Al -0.57 -1.68 6.40; O 2.82 2.96 5.51; O -4.02 0.67 5.56; O 0.38 4.22 5.53; O 3.30 -2.60 5.56; Mo -0.92 -5.11 -4.68; Mo 0.91 5.17 -4.67; Al -0.82 1.07 6.93; O 1.30 -4.15 5.56; Mo 0.91 1.32 -6.88; Mo -0.91 -1.26 -6.90; Al 1.23 2.81 6.39; Al 0.94 5.69 4.28; Mo -1.82 1.32 -6.89; Mo 1.82 -1.26 -6.91; Al -3.30 2.17 6.44; Al 3.97 -1.06 6.40; Al 1.91 -2.80 6.91; O 0.03 -0.32 7.71; O 5.54 -0.91 5.47; Mo 0.00 -3.83 -6.89; Mo 3.63 1.32 -6.90; Mo -3.64 -1.26 -6.91; Mo 0.00 3.89 -6.90; Al 3.73 1.70 6.97; O -0.14 2.60 7.73; O -2.44 0.94 7.73; O -1.97 -1.89 7.70; O 2.11 1.61 7.73; O 2.58 -1.25 7.68; O 0.29 -2.90 7.70; Mo 2.73 -3.82 -6.90; Mo 4.56 -1.26 -6.90; Mo -4.55 1.31 -6.89; Al 1.57 0.00 8.73; O -2.71 3.50 7.72; Al 1.00 5.55 6.92; O 4.59 0.29 7.69; O 1.84 4.17 7.74; Mo 0.00 0.04 -9.15; Al -0.54 -1.76 8.98; O -4.71 1.95 7.72; Al -2.98 -0.63 8.76; O -0.61 5.44 7.73; Mo 2.70 0.01 -9.08; Mo -0.88 2.61 -9.11; Mo -2.73 0.02 -9.12; Al 1.29 2.77 9.02; Mo 0.89 -2.54 -9.17; Mo -1.80 -2.52 -9.11; Al -1.18 3.83 8.76; Mo 1.80 2.62 -9.16; Al -3.29 2.11 9.02; Al -0.27 -4.52 8.74; Al 3.98 -1.13 8.98; O -1.48 -0.51 9.86; O 0.98 -1.41 9.87; O 0.79 1.27 9.94; Mo -3.65 2.62 -9.11; Mo 3.66 -2.54 -9.16; O 3.05 0.16 9.79; O -1.76 2.39 9.89; O -1.09 -3.26 9.82; Mo -0.88 -5.13 -9.13; Al -0.85 1.00 10.44; Mo 0.92 5.17 -9.18; O -3.84 0.62 9.90; O 3.42 -2.64 9.81; O 0.29 3.98 9.96; O 2.81 3.11 9.92; O 1.19 -4.35 9.87; Al 1.82 -2.82 10.43; Al 3.66 1.67 10.44; O 5.47 -0.81 9.91; Mo -1.82 1.36 -11.14; Mo -0.95 -1.25 -11.33; Mo 1.83 -1.23 -11.27; Mo 0.90 1.29 -11.39; Mo 3.63 1.30 -11.06; Al 0.91 5.53 10.46; Mo -0.03 -3.84 -11.35; Mo -0.01 3.88 -11.35; Mo -3.62 -1.34 -11.38; Mo 2.74 -3.81 -11.22; Mo -4.47 1.31 -11.25; Mo 4.58 -1.22 -11.32"}, "run_times": ["relaxations with the learned potential PET-MAD, which propose the guest's sites, 3 runs (128 to 150 atoms): 97 to 268 s each on 16 vCPUs (AMD EPYC, Intel Xeon).", "r²SCAN relaxation, 14 runs (128 to 151 atoms): 162 to 1,706 s each on 8 vCPUs (AMD EPYC, Intel Xeon).", "r²SCAN single point, with a search for lower electronic states, in the DFT code, 2 runs (128 to 150 atoms): 38 to 55 s each on one H200.", "r²SCAN single point, with a search for lower electronic states, in the DFT code, 10 runs (128 to 151 atoms): 39 to 63 s each on one H100.", "PBEsol stresses of the perfect crystal, for its lattice, in the DFT code (1 atoms): 5 s on 16 vCPUs (AMD EPYC).", "PBEsol single point, with a search for lower electronic states, in the DFT code, 4 runs (128 to 150 atoms): 23 to 38 s each on one H100.", "PBEsol single point, with a search for lower electronic states, in the DFT code, 3 runs (128 to 150 atoms): 30 to 36 s each on one H200.", "RPBE stresses of the perfect crystal, for its lattice, in the DFT code (1 atoms): 4 s on 16 vCPUs (AMD EPYC).", "RPBE single point, with a search for lower electronic states, in the DFT code, 4 runs (128 to 150 atoms): 20 to 41 s each on one H100.", "RPBE single point, with a search for lower electronic states, in the DFT code, 3 runs (128 to 150 atoms): 22 to 30 s each on one H200.", "r²SCAN single point, with a search for lower electronic states, in the DFT code (150 atoms): 1,016 s on 16 vCPUs (AMD EPYC).", "r²SCAN relaxation (150 atoms): 20 s on one H200.", "r²SCAN relaxation, 4 runs (150 to 151 atoms): 17 to 32 s each on one H100.", "r²SCAN relaxation (150 atoms): 355 s on 16 vCPUs (Intel Xeon)."]}